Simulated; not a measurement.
{"formula": "LiCeEuSe3", "space_group": "Cmcm", "property": "Bader charges", "method": {"name": "r²SCAN+rVV10, with Bader's analysis of the density", "program": "our DFT code", "known_error": "In our tests on over 100 crystals, our DFT code's and VASP's mean charges of an element differed by 0.01 e in the median, and by about 0.3 e at most, in perchlorates, where our DFT code's match a calculation with all the electrons."}, "notes": ["Sites are numbered by element in the order of the structure's list, and are given only where an element's atoms differ by 0.05 e or more.", "A Bader charge is not an oxidation state: in a salt it's usually smaller, and in an alloy it also counts how the atoms share the space.", "Our own script averages the atoms' charges, and gives any maximum of the density on a bond between two like atoms of a non-metal or metalloid to those atoms.", "The remaining notes are on the crystal's structure and ground state.", "r²SCAN leaves the 4f electron of trivalent Ce at the Fermi level, which can make an insulator a metal. A partly filled 4f shell has several states in r²SCAN, and a calculation can end in one that is up to 0.1 eV per atom above the lowest. r²SCAN can make the volume of a compound of divalent Eu 5% too small.", "r²SCAN puts europium's filled 4f states too high, so the real gap may be much wider than r²SCAN's.", "r²SCAN+rVV10 can choose the wrong magnetic order, or give one to a crystal that really has none."], "caution": "The crystal's structure or ground state is in some doubt; see the notes after the results.", "values": {"mean_charges_e": {"Li": 0.86, "Ce": 1.76, "Eu": 1.5, "Se": -1.38}, "charges_of_unlike_sites_e": {"Se1": -1.43, "Se2": -1.35}, "mean_basin_volumes_Å3": {"Li": 3.4, "Ce": 21.0, "Eu": 21.6, "Se": 36.2}}, "structure": {"cell": {"a": 4.2, "b": 13.302, "c": 11.082}, "sites": [["Li", "4c", 0, 0.4778, 0.25], ["Ce", "4a", 0, 0, 0], ["Eu", "4c", 0, 0.7536, 0.25], ["Se", "4c", 0, 0.0848, 0.25], ["Se", "8f", 0, 0.3574, 0.0771]], "relaxed_in": "r²SCAN+rVV10", "starting_structure": "a calculated one from the Open Quantum Materials Database"}, "ground_state": {"method": "r²SCAN+rVV10", "program": "our DFT code", "energy_above_hull_meV_per_atom": 60, "magnetic_order": "ferromagnetic", "kind_of_order_is_decided_in_this_method": false}, "notes_on_the_results": {"notes": ["The remaining notes are on the crystal's structure and ground state.", "The magnetic order is undecided, since the states that were compared may fill their orbitals differently."]}, "run_times": {"this_property": ["Our DFT code, r²SCAN+rVV10 single point with Bader charges (12 atoms, 288 k-points, spin-polarised): 4.8 min on 16 vCPUs (Intel Xeon)."]}}